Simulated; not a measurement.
{"series": "Zr(CH3O)(MeCp)(CH3)* → Zr(MeCp)(CH3)* + CH3O* (MeCp is methylcyclopentadienyl, C6H7), on the clean faces of conductors", "what_changes": "the face", "about": "These values are gathered from the members' own records, and the series may have further members that aren't given here. A pair of members is compared in the methods that have both. The methods disagree on it if two put it in opposite orders, each by more than any stated margin, and it's otherwise too close to tell if one is within that margin. Signs are counted likewise. A percentage is null where the mean size is within the margin. Agreement between methods doesn't show that they're right.", "quantities": [{"quantity": "the reaction's energy, in eV", "methods_and_checks": ["Plane-wave PAW DFT. rev-vdW-DF2 made the structures and vibrations, from starts that learned potentials proposed, and r²SCAN+rVV10, optB88-vdW and RPBE are single points on those structures. optB88-vdW is close kin to rev-vdW-DF2, so their agreement shows little, and RPBE has no dispersion, so it binds large fragments too weakly. A star marks what is adsorbed. Each fragment is alone in its cell on a clean face, where a film that grows is crowded and rough. Energies are electronic, with no zero-point energy unless they say so. Against 9 binding energies of H, O and small molecules on Ru, Rh and Ir, derived from measurements, the mean absolute error was 0.33 eV (29% of the mean size) in rev-vdW-DF2, 0.49 (43%) in r²SCAN+rVV10, 0.33 (29%) in optB88-vdW and 0.29 (25%) in RPBE. In rev-vdW-DF2, all of them were too strong. RPBE's error is mostly that of NH₃ and two alkanes, which it binds too weakly or not at all. In rev-vdW-DF2, 7 differences between them of over 0.2 eV (0.61 on average) were 25% off, and 100% had the right sign. So rev-vdW-DF2 missed our pass mark (0.2 eV and 25%, with differences under 50% off and 85% right in sign). Trends between faces are barely tested. No measured case had a halogen, a precursor or a large ligand, or was on Mo or a compound. In all 26 whole reactions that were checked against tabulated enthalpies (of metal halides, carbonyls and RuO₄), all four methods put the way from the gaseous precursor to the film too far uphill, by a mean 1.6 to 1.9 eV a molecule (47% to 57% of the mean size). Their spread doesn't show this error, and how it's shared among the steps is unknown."], "members": [{"member": "D0₂₃-ZrAl₃(110)", "rev-vdW-DF2": -0.27, "r²SCAN+rVV10": -0.28, "optB88-vdW": -0.23, "RPBE": -0.42}, {"member": "ZrSi₂(021)", "rev-vdW-DF2": -0.24, "r²SCAN+rVV10": -0.31, "optB88-vdW": -0.16, "RPBE": -0.35}], "agreement": {"margin": 0.05, "all methods but RPBE": {"on_each_member's_sign": {"agree": 2, "disagree": 0}, "on_each_pair's_order": {"agree": 0, "disagree": 0, "too_close_to_tell": 1}}, "all methods": {"on_each_member's_sign": {"agree": 2, "disagree": 0}, "on_each_pair's_order": {"agree": 0, "disagree": 0, "too_close_to_tell": 1}}, "r²SCAN+rVV10 against rev-vdW-DF2": {"on_each_member's_sign": {"agree": 2, "disagree": 0}, "on_each_pair's_order": {"agree": 0, "disagree": 0, "too_close_to_tell": 1}, "mean_difference": -0.04, "mean_absolute_difference_as_percent_of_the_mean_size": 15.7, "mean_absolute_difference_in_changes_between_members_as_percent_of_their_mean_size": null}, "optB88-vdW against rev-vdW-DF2": {"on_each_member's_sign": {"agree": 2, "disagree": 0}, "on_each_pair's_order": {"agree": 0, "disagree": 0, "too_close_to_tell": 1}, "mean_difference": 0.06, "mean_absolute_difference_as_percent_of_the_mean_size": 23.5, "mean_absolute_difference_in_changes_between_members_as_percent_of_their_mean_size": null}, "RPBE against rev-vdW-DF2": {"on_each_member's_sign": {"agree": 2, "disagree": 0}, "on_each_pair's_order": {"agree": 0, "disagree": 0, "too_close_to_tell": 1}, "mean_difference": -0.13, "mean_absolute_difference_as_percent_of_the_mean_size": 51.0, "mean_absolute_difference_in_changes_between_members_as_percent_of_their_mean_size": null}}}, {"quantity": "the barrier, as the rise from the reactants to the highest of them, the top and the products, in eV", "methods_and_checks": ["Plane-wave PAW DFT. rev-vdW-DF2 made the structures and vibrations, from starts that learned potentials proposed, and r²SCAN+rVV10, optB88-vdW and RPBE are single points on those structures. optB88-vdW is close kin to rev-vdW-DF2, so their agreement shows little, and RPBE has no dispersion, so it binds large fragments too weakly. A star marks what is adsorbed. Each fragment is alone in its cell on a clean face, where a film that grows is crowded and rough. Energies are electronic, with no zero-point energy unless they say so. Against 15 barriers of small molecules on Ru, Rh, Ir and NiAl, derived from measurements (three are those of functionals that match molecular beams, one of them RPBE), the mean absolute error was 0.41 eV (46% of the mean size) in rev-vdW-DF2, 0.50 (55%) in r²SCAN+rVV10, 0.35 (39%) in optB88-vdW and 0.16 (18%) in RPBE. On average rev-vdW-DF2 put the 7 from the gas 0.56 eV (77%) too low, the 5 splittings on the surface 0.29 eV (31%) too low and the 3 recombinations 0.28 eV (22%) too high. In rev-vdW-DF2, 29 differences between them of over 0.2 eV (0.87 on average) were 58% off, and 86% had the right sign. So rev-vdW-DF2 missed our pass mark (0.2 eV and 25%, with differences under 50% off and 85% right in sign). RPBE met it. Trends between faces are barely tested. No measured case had a halogen, a precursor or a large ligand, or was on Mo or a silicide. In all 26 whole reactions that were checked against tabulated enthalpies (of metal halides, carbonyls and RuO₄), all four methods put the way from the gaseous precursor to the film too far uphill, by a mean 1.6 to 1.9 eV a molecule (47% to 57% of the mean size). Their spread doesn't show this error, and how it's shared among the steps is unknown."], "members": [{"member": "D0₂₃-ZrAl₃(110)", "rev-vdW-DF2": 0.74, "r²SCAN+rVV10": 0.87, "optB88-vdW": 0.76, "RPBE": 0.66}, {"member": "ZrSi₂(021)", "rev-vdW-DF2": 0.74, "r²SCAN+rVV10": 0.77, "optB88-vdW": 0.76, "RPBE": 0.49}], "agreement": {"margin": 0.05, "all methods but RPBE": {"on_each_member's_sign": {"agree": 2, "disagree": 0}, "on_each_pair's_order": {"agree": 0, "disagree": 0, "too_close_to_tell": 1}}, "all methods": {"on_each_member's_sign": {"agree": 2, "disagree": 0}, "on_each_pair's_order": {"agree": 0, "disagree": 0, "too_close_to_tell": 1}}, "r²SCAN+rVV10 against rev-vdW-DF2": {"on_each_member's_sign": {"agree": 2, "disagree": 0}, "on_each_pair's_order": {"agree": 0, "disagree": 0, "too_close_to_tell": 1}, "mean_difference": 0.08, "mean_absolute_difference_as_percent_of_the_mean_size": 10.8, "mean_absolute_difference_in_changes_between_members_as_percent_of_their_mean_size": null}, "optB88-vdW against rev-vdW-DF2": {"on_each_member's_sign": {"agree": 2, "disagree": 0}, "on_each_pair's_order": {"agree": 0, "disagree": 0, "too_close_to_tell": 1}, "mean_difference": 0.02, "mean_absolute_difference_as_percent_of_the_mean_size": 2.7, "mean_absolute_difference_in_changes_between_members_as_percent_of_their_mean_size": null}, "RPBE against rev-vdW-DF2": {"on_each_member's_sign": {"agree": 2, "disagree": 0}, "on_each_pair's_order": {"agree": 0, "disagree": 0, "too_close_to_tell": 1}, "mean_difference": -0.165, "mean_absolute_difference_as_percent_of_the_mean_size": 22.3, "mean_absolute_difference_in_changes_between_members_as_percent_of_their_mean_size": null}}}]}